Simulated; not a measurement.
{"formula": "Ba2CoSbO6", "space_group": "I4/mmm", "property": "quasiparticle band gap", "method": {"name": "G₀W₀ from r²SCAN, without phonons or spin–orbit coupling, but for the values that name the coupling", "program": "VASP 6.6.1", "known_error": "In our tests on 16 magnetic insulators of 3d metals, G₀W₀ from r²SCAN missed the measured gap, mostly an optical one, by 0.35 eV on average and by 1.1 at worst, and was usually too narrow."}, "notes": ["The d orbitals of Co are filled as in the ground state, but neither r²SCAN nor G₀W₀ has a U.", "Whether the gap is direct is judged in the zone of the magnetic cell, which is twice as large as the crystal's primitive cell and folds its bands.", "VASP gives the quasiparticle levels, in the ground state's magnetic order, and our own scripts extrapolate them in k-points and basis and interpolate them between k-points.", "The remaining notes are on the crystal's structure and ground state.", "r²SCAN+U can choose the wrong magnetic order, or give one to a crystal that really has none."], "caution": "Some of these results are doubtful; see the notes after them.", "values": {"band_gap_eV": 1.95, "gap_type": "direct, or nearly so", "least_direct_gap_eV": 1.95, "numerical_error_eV": 0.19, "band_gap_with_spin_orbit_eV": 1.93, "band_gap_in_r²SCAN_eV": 0.9, "quasiparticle_weight_at_valence_top": 0.66, "quasiparticle_weight_at_conduction_bottom": 0.6}, "structure": {"cell": {"a": 5.831, "c": 7.86}, "sites": [["Ba", "4d", 0, 0.5, 0.25], ["Co", "2a", 0, 0, 0], ["Sb", "2b", 0, 0, 0.5], ["O", "4e", 0, 0, 0.2395], ["O", "8h", 0.2599, 0.2599, 0]], "relaxed_in": "r²SCAN+U (U = 2.3 eV on Co)", "starting_structure": "a calculated one from the Alexandria database"}, "ground_state": {"method": "r²SCAN+U", "program": "our DFT code", "energy_above_hull_meV_per_atom": 10, "band_gap_eV": 1.49, "band_gap_with_spin_orbit_eV": 1.47, "magnetic_order": "antiferromagnetic", "kind_of_order_is_decided_in_this_method": false}, "notes_on_the_results": {"notes": ["Other k-points, in another valley or along a flat band, lie so near an edge in energy that whether the gap is direct is too close to tell.", "In r²SCAN+U the valence-band top lies elsewhere.", "In r²SCAN+U the conduction-band bottom lies elsewhere.", "By their charge within the atoms' spheres, the states at the top are 50% Co d and 37% O p, and those at the bottom 76% Co d and 12% O p. In these runs r²SCAN's own gap is 0.90 eV. The electrons' permittivity ε∞, in the RPA on r²SCAN's orbitals, is 6.1 on the finest mesh, and 5.2 on the one before. The quasiparticles' weights Z are 0.66 at the top and 0.60 at the bottom.", "Convergence: meshes of 2 and 8 k-points, with the screening and the empty bands cut off at 100 eV, put the two edge states 2.19 eV apart. Extrapolating the mesh changes that by −0.01 eV, and extrapolating the basis by −0.23 eV. These steps are numerical, and only their sum is G₀W₀'s gap. The basis's effect was found on a coarse mesh, in the chemical cell with parallel spins, with cutoffs of up to 400 eV, and carried to these states by a fit on their orbitals. The gap's numerical error is about ±0.19 eV, mostly from the basis.", "With spin–orbit coupling and the spins along c, the gap is 1.93 eV. The shifts are those of like states in self-consistent r²SCAN+U, at the edges' k-points and others near them in energy. That run has a U of 4 eV, starts from the collinear filling of the d orbitals, and tries no other.", "With a weight Z as low as 0.60 the one-step correction is unreliable, which the numerical error doesn't cover.", "The remaining notes are on the crystal's structure and ground state.", "The crystal lies 10 meV per atom above another structure of this formula, one built by analogy with a form of Ba₂CoIrO₆, in space group C2/m."]}, "run_times": {"this_property": ["VASP, G₀W₀@r²SCAN quasiparticle energies with ground states in r²SCAN+U and r²SCAN, 4 runs (spin-polarised): from 2.0 min (10 atoms, 4 k-points, 352 bands, 100 eV screening cutoff) to 38 min (20 atoms, 2×2×2 k-mesh, 704 bands, 100 eV screening cutoff) on 16 vCPUs, summing to 56 min.", "VASP, G₀W₀@r²SCAN quasiparticle energies with ground states in r²SCAN+U and r²SCAN (10 atoms, 4 k-points, 2,464 bands, 400 eV screening cutoff, spin-polarised): 87 min on 32 vCPUs (Intel Xeon).", "VASP, r²SCAN+U band energies with and without spin–orbit coupling, including ground states in r²SCAN+U and r²SCAN (20 atoms, 2 k-points, spin-polarised): 24 min on 16 vCPUs (AMD EPYC).", "Together these used 68 vCPU-hours."]}}